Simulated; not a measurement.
{"formula": "Rb2BaPaSe4", "space_group": "P2/m", "property": "refractive index and optical absorption", "method": {"name": "r²SCAN+rVV10 by independent particles, moved to HSE06's gap, without excitons, local fields, phonons or spin–orbit coupling", "program": "dft", "known_error": "We have no test on magnets, and in our tests on 54 other crystals with direct gaps over 1.2 eV, it missed the refractive index measured below the gap by 3% on average."}, "notes": ["Spin–orbit coupling, which is left out, splits a partly filled f shell, and may change the gap and this spectrum markedly.", "The onsets share the error of HSE06's gap. We have no test on such magnets, and in our tests on four magnetic dioxides of actinides HSE06 missed the measured gap by 0.3 eV on average.", "The remaining notes are on the crystal's structure and ground state.", "Few compounds of Pa have been made, so a missing competing phase is likelier than usual.", "A partly filled 5f shell has several states in r²SCAN, and a calculation can end in one that is up to 0.1 eV per atom above the lowest, with another gap and another ranking of the magnetic orders.", "r²SCAN puts the filled 5f levels of protactinium too high and the empty ones too low, so the real gap may be much wider than r²SCAN's.", "With spin–orbit coupling a gap in r²SCAN+rVV10 is usually too narrow, so it needn't be nearer the real one than the gap without.", "r²SCAN+rVV10 can choose the wrong magnetic order, or give one to a crystal that really has none."], "caution": "Some of these results are doubtful; see the notes after them.", "values": {"refractive_index_at_long_wavelengths": 2.09, "electronic_permittivity": 4.37, "refractive_index_at_589_nm": 2.18, "refractive_index_at_589_nm_by_polarisation": {"at 34° from c": 2.09, "along b": 2.2, "at 16° from a": 2.24}, "birefringence_at_long_wavelengths": 0.117, "birefringence_at_589_nm": 0.149, "abbe_number": null, "onset_of_direct_absorption_at_1_per_μm_eV": 2.72, "onset_above_band_gap_eV": 0.4, "onset_of_direct_absorption_at_10_per_μm_eV": 4.33, "direct_absorption_at_589_nm_per_μm": 0, "efficiency_of_an_ideal_solar_cell_0.5_μm_thick_by_direct_absorption_percent": 7.4}, "structure": {"cell": {"a": 7.914, "b": 4.458, "c": 8.261, "beta": 108.06}, "sites": [["Rb", "1a", 0, 0, 0], ["Rb", "1e", 0.5, 0.5, 0], ["Ba", "1f", 0, 0.5, 0.5], ["Pa", "1g", 0.5, 0, 0.5], ["Se", "2m", 0.2733, 0, 0.7075], ["Se", "2n", 0.2922, 0.5, 0.2991]], "relaxed_in": "r²SCAN+rVV10", "starting_structure": "a calculated one from the Alexandria database"}, "ground_state": {"method": "r²SCAN+rVV10", "program": "dft", "energy_above_hull_meV_per_atom": 16, "magnetic_order": "antiferromagnetic", "kind_of_order_is_decided_in_this_method": false}, "notes_on_the_results": {"notes": ["Every transition is moved up by 1.43 eV, which makes the least direct gap 2.33 eV, as in HSE06. That is also its band gap, to within 0.02 eV.", "The transition across r²SCAN+rVV10's least direct gap is forbidden or nearly so: its Kane energy 2|p|²/m is under 0.01 eV. The first transition at that point whose mean Kane energy is 1 eV or more lies 2.71 eV higher.", "Direct absorption that is under 1 per μm, but can still matter in a thick piece, begins at the least direct gap of 2.33 eV.", "Some polarisation reaches 1 per μm at 2.45 eV, and each has done so by 3.14 eV. But they don't all reach it at once until 3.99 eV.", "Up to 9 eV, the mean ε₂, smoothed by 0.1 eV, has peaks of 5.4 at 5.1 eV, 5.2 at 5.8 eV and 6.2 at 8.5 eV.", "The mean index rises by 0.0762 from 656 to 486 nm, for an Abbe number of 15.5, which doesn't count, since the crystal absorbs at or near those wavelengths.", "Sunlight (AM1.5G) offers 8.7 mA/cm² above the band gap of 2.32 eV, of which a film 500 nm thick on a mirror, with no reflection at its front, absorbs 4.0. With only the radiative loss of a perfect absorber with that gap, a film's efficiency would be 7.4%. That is as uncertain as the absorption near the edge.", "The shift exceeds the gap that it corrects, so the strength of the absorption near the edge is uncertain. Where that absorption is strong, the index is uncertain too, even at long wavelengths. In a magnet one shift for all transitions is crude, and those within an ion's own shell, which colour many such crystals, are missing. With Pa, spin–orbit coupling could lower the edge by anything from almost nothing to about 1.2 eV, and no value from this spectrum is corrected for that. If p, d or f levels of Pa form a band edge, spin–orbit coupling mixes them, which can brighten a weak or forbidden transition, though not one that parity forbids, and can shrink the spread between polarisations. r²SCAN+rVV10 misplaces the f levels of Pa, so the transitions from or to them are unreliable.", "The remaining notes are on the crystal's structure and ground state.", "The ground state's moments on protactinium are the spins alone, without the orbital moments that spin–orbit coupling brings. The real moments on protactinium, and their order, may be quite different, or they may vanish.", "The magnetic order is undecided, since the lowest states are too close to rank with confidence.", "The gap depends on the order: in r²SCAN+rVV10 and on the same k-points, another state, with a net moment of 1.0 μB per formula unit, has a gap that is 0.13 eV narrower."]}, "run_times": {"this_property": ["HSE06 single point with band energies, 2 runs (16 atoms, 20 k-points, bands at 7 k-points, spin-polarised): 5.6 to 10 min each on 32 vCPUs (AMD EPYC).", "PBEsol+U single point, 3 runs (16 atoms, 6 k-points, spin-polarised): 20 s to 3.8 min each on 4 vCPUs (Intel Xeon), summing to 5.7 min.", "PBEsol+U search for the lowest filling of the orbitals (16 atoms, 6 k-points, spin-polarised, light settings): 6.5 min on 4 vCPUs (Intel Xeon).", "r²SCAN+rVV10 single point with independent-particle optics, 2 runs (16 atoms, 72 k-points, spin-polarised): 1.7 min (1 k-point for the optics, 61 empty bands) and 29 min (129 empty bands, k·p interpolation between the k-points) on 16 vCPUs (Intel Xeon).", "Together these used 18 vCPU-hours."]}}